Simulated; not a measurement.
{"formula": "AsP3", "space_group": "Pm", "property": "lattice thermal conductivity", "of": {"temperature_K": 600}, "method": {"name": "the phonons' Boltzmann equation with three-phonon, four-phonon and isotope scattering but none by electrons, and wave-like tunnelling between branches, on forces from r²SCAN+rVV10", "program": "The DFT code, phono3py 4.13 and FourPhonon 1.3, with our own scripts for the force constants", "known_error": "In our test on six metals, against the lattice's part in published calculations that have the electrons' scattering, three came within 15% and three were about 2 to 4 times too high, and four carbides and nitrides that we checked for their high values were 4 to 9 times too high."}, "notes": ["As and P are ordered here on sites with like surroundings, over which a real sample may mix them at random. The conductivity is the ordered model's. Scattering by disorder is left out, so the disordered alloy's may be several times lower, above all where it mixes unlike masses.", "The conductivity is a mean over directions, for the perfect lattice as it is at 0 K, whether or not that survives to this temperature.", "The force constants were fitted to the forces in 250 randomly displaced supercells, without the long-range forces of Born charges, which need a gap.", "Across weak bonds the value is the least sure: in three layered crystals, other random supercells moved it by 11 to 24%, and the ratio of the best direction to the worst by up to 37%.", "The strongest bonds set the cubic forces' share, which says little of a loosely held atom.", "The carriers' medians are weighted by the heat that each mode carries, and that of the free path needn't be the product of the other two. These medians follow whichever modes still carry the heat, so more scattering can raise them.", "The carriers' speed along a direction is only its part that way, and the figures that name no direction are of the mean.", "Branches are counted from the lowest at each wavevector.", "The phonons' mesh has 4,199 wavevectors, and a listed mode's share of the heat is that of all its equivalent wavevectors together. The modes nearest Γ also stand for the longer waves that the mesh misses, so their shares, and those of the lowest frequencies, depend on the mesh.", "Tunnelling between branches is in the conductivity, and is left out of the shares of the heat and of the medians.", "An element's sites are numbered in the order in which the structure lists them.", "The heat capacity and the diffusivity too are the vibrations' alone.", "The supercells' electrons are smeared by 0.2 eV, which weakens any anomaly that comes from the Fermi surface.", "Wavevectors q are in the reciprocal axes of the conventional cell."], "caution": "The crystal's structure or ground state is in some doubt; see the notes after the results.", "values": {"conductivity_W_per_m_K": 4.8, "conductivity_by_axis_W_per_m_K": {"a": 3.5, "b": 8.2, "c": 2.3}, "principal_conductivities_W_per_m_K": [1.7, 4.5, 8.2], "isotopically_pure_conductivity_W_per_m_K": 4.8, "conductivity_in_100_nm_grains_W_per_m_K": 4.2, "conductivity_by_axis_within_one_100_nm_grain_W_per_m_K": {"a": 3.1, "b": 7.2, "c": 2.0}, "frequency_below_which_heat_is_carried_in_100_nm_grains_cm-1": {"50%": 105, "90%": 238}, "percent_of_heat_by_the_lowest_three_branches_in_100_nm_grains": 69, "lattice_thermal_diffusivity_mm2_per_s": 2.1, "isochoric_heat_capacity_MJ_per_m3_K": 2.25, "heat_carriers": {"median_free_path_nm": 8.3, "median_speed_km_per_s": 2.9, "median_lifetime_ps": 2.8, "percent_of_heat_capacity_that_carries_half_the_heat": 4.5}, "heat_carriers_along_the_best_direction": {"median_speed_km_per_s": 2.5, "median_lifetime_ps": 2.8, "percent_of_heat_capacity_that_carries_half_the_heat": 3.6}, "heat_carriers_along_the_worst_direction": {"median_speed_km_per_s": 1.3, "median_lifetime_ps": 3.0, "percent_of_heat_capacity_that_carries_half_the_heat": 2.7}, "frequency_below_which_heat_is_carried_cm-1": {"50%": 100, "90%": 209}, "percent_of_heat_by_frequency_cm-1": {"0 to 50": 17, "50 to 100": 34, "100 to 150": 28, "150 to 200": 11, "200 to 250": 3, "250 to 300": 2, "300 to 350": 4, "over 350": 2}, "percent_of_heat_by_branch": {"1": 19, "2": 27, "3": 26, "4": 7, "5": 8, "6": 4, "7 to 12": 9}, "modes_that_carry_the_most_heat": [{"branch": 3, "at": "q = (0, 1/19, 0)", "equivalent_wavevectors": 2, "frequency_cm-1": 34, "speed_km_per_s": 6.5, "lifetime_ps": 23, "percent_of_heat": 1.2}, {"branch": 3, "at": "q = (1/13, 1/19, 0)", "equivalent_wavevectors": 4, "frequency_cm-1": 42, "speed_km_per_s": 6.2, "lifetime_ps": 13, "percent_of_heat": 1.0}, {"branch": 3, "at": "q = (0, 1/19, 1/17)", "equivalent_wavevectors": 4, "frequency_cm-1": 49, "speed_km_per_s": 6.7, "lifetime_ps": 10, "percent_of_heat": 1.0}, {"branch": 3, "at": "q = (1/13, 1/19, −1/17)", "equivalent_wavevectors": 4, "frequency_cm-1": 46, "speed_km_per_s": 6.3, "lifetime_ps": 9.0, "percent_of_heat": 0.7}, {"branch": 3, "at": "q = (1/13, 2/19, 0)", "equivalent_wavevectors": 4, "frequency_cm-1": 69, "speed_km_per_s": 6.2, "lifetime_ps": 9.5, "percent_of_heat": 0.6}, {"branch": 3, "at": "q = (1/13, 0, 0)", "equivalent_wavevectors": 2, "frequency_cm-1": 33, "speed_km_per_s": 6.7, "lifetime_ps": 11, "percent_of_heat": 0.6}, {"branch": 3, "at": "q = (0, 0, 1/17)", "equivalent_wavevectors": 2, "frequency_cm-1": 24, "speed_km_per_s": 4.8, "lifetime_ps": 18, "percent_of_heat": 0.5}, {"branch": 2, "at": "q = (1/13, 0, 0)", "equivalent_wavevectors": 2, "frequency_cm-1": 15, "speed_km_per_s": 3.1, "lifetime_ps": 43, "percent_of_heat": 0.5}], "heat_capacity_weighted_anharmonic_linewidth_percent_of_frequency": 2.8, "cubic_forces_at_classical_thermal_displacements_percent_of_harmonic": 23, "four_phonon_percent_of_heat_carrying_phonons_scattering": 11, "tunnelling_percent_of_conductivity": 4}, "structure": {"cell": {"a": 5.264, "b": 3.523, "c": 3.881, "beta": 96.71}, "sites": [["As", "1a", 0, 0, 0], ["P", "1a", 0.4745, 0, 0.0874], ["P", "1b", 0.5177, 0.5, 0.4726], ["P", "1b", 0.9502, 0.5, 0.5796]], "relaxed_in": "r²SCAN+rVV10", "starting_structure": "a calculated one from the Alexandria database"}, "ground_state": {"method": "r²SCAN+rVV10", "program": "dft", "energy_above_hull_meV_per_atom": 77, "magnetic_order": "none"}, "notes_on_the_results": {"notes": ["The direction of the lowest principal value lies 29° from c.", "In r²SCAN+rVV10 the crystal has no gap, or one of under 0.1 eV. Heat that electrons carry, which is most of a good metal's, is left out, and so is their scattering of phonons. In our test, InAs, InSb and black phosphorus, whose calculated gaps are under 0.1 eV, came within 13% of their measured conductivities. Cu, TiC and θ-TaN came within 15% of the lattice's part in published calculations that have that scattering, but W was 4 times as high. Al was about 2 to 3.5 times as high as published even without it. TiN, HfN, TaC and NbC, which were checked for their high values, were 4 to 9 times as high as published lattice parts.", "The conductivity would be 16% higher without four-phonon scattering, and 9% lower in the relaxation-time approximation.", "Our own correction for the longest sound waves, which phono3py's mesh samples poorly, gives 4% of the conductivity.", "The grains' walls are taken to scatter every phonon. The conductivity in grains includes 0.19 W/(m K) of tunnelling, which was calculated again with the walls' scattering added to the modes' widths. The values by axis within one grain include tunnelling.", "Tunnelling isn't calculated again for the mean values without four-phonon scattering and with one isotope of each element, but is held at 0.18 W/(m K).", "By the fitted force constants, the lowest optical mode at Γ is 120 cm⁻¹, with 71% of its kinetic energy on P (33% on P1 and 29% on P2) and 29% on As; and the lowest mode of the waves that double the cell, at q = (1/2, 0, 0), is 61 cm⁻¹, moving the atoms mostly along c, with 54% of its kinetic energy on P (28% on P3 and 18% on P2) and 46% on As. A mode can be low because its atoms are heavy, so these shares needn't show which atom is held most loosely.", "A separate calculation of its harmonic spectrum, by frozen waves, found no imaginary mode at its own wavevectors.", "The remaining notes are on the crystal's structure and ground state.", "The crystal's relaxation moved far from the starting structure.", "Started from a learned potential's guess instead, DFT relaxes the crystal into another form, with space group Pm and 23.54 Å³ per atom, which is 5 meV per atom lower.", "Another structure of this formula, one from Alexandria in space group Cm, lies 16 meV per atom below the crystal."]}, "run_times": {"this_property": ["Drawing of randomly displaced supercells: 1 s on 4 vCPUs (AMD EPYC).", "r²SCAN+rVV10 single point, 254 runs: from 4 s (16 atoms, 48 k-points) to 30 s (32 atoms, 36 k-points) on 16 vCPUs, summing to 47 min.", "phono3py and FourPhonon, phonon Boltzmann transport with three-phonon scattering and randomly sampled four-phonon processes, after a fit of force constants to given forces (4 atoms, 4,199 three-phonon q-points): 7.4 min on 16 vCPUs (AMD EPYC).", "Together these used 14 vCPU-hours."]}}